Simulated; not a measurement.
{"material": "amorphous SiO₂/largely crystalline HfO₂ with an oxide layer of Ba, at 3.6×10¹⁴ cations/cm²", "family": "thinner and thicker dipole layers between amorphous silica and largely crystalline hafnia", "design": {"dopant": "Ba", "codopant": null, "share": 50, "cations": 4}, "added_cations_1e14_per_cm2": {"Ba": 3.63}, "method": "Learned potentials made this structure. NEP89 quenched the two films, and PET-MAD relaxed them, and then, with every mass set to 25 u, melted the middle of the stack at 5000 K, held it at 3200 K for 4.5 ps, cooled it to 1400 K in 9 ps and then to 100 K, and relaxed it. r²SCAN at 500 eV (PAW, Γ point, dipole correction) then relaxed it for up to 12 steps, towards 0.12 eV/Å. Atoms tagged 0 stayed where the potentials put them, and those tagged 2 moved as one body. The undoped stacks' and crystalline oxides' values were calculated beforehand in the DFT code, with the same PAW files. A threshold shift is the vacuum step of a blank, which is the same stack with a layer of HfO₂, less this stack's. The blank's layer has as many cations as this one. What HSE06 adds to the blank is taken from a blank with eight. No cell was tested for whether bonds still join the silica to the hafnia.", "check_against_measurements": "At this dose the method failed its check. With La, Al and Y, mean shifts from the blank were 0.165 V off, where predicting no shift gives 0.166, though the three came out in the measured order. From the stack with no layer, which wasn't the check's zero, they were 0.05 V off. The measured values were interpolated or scaled from other doses, and the other elements and quantities are unchecked at this one. No measured shift was compared for Ba.", "limits": "There is no silicon channel, gate metal or fixed charge, and the layer was put at the interface by hand. The potentials have no explicit long-range electrostatics. PET-MAD's energies favour large dipoles more than r²SCAN's do, so it probably exaggerates differences between layers. The slab's free faces can set its gap. The melt's height is fixed by an assumed volume for each oxide, which the added thickness mostly repeats.", "note": "This is one small glass. Its step scatters from glass to glass by 0.6 to 1.2 V, depending on the layer, so only the mean of many is a prediction. A state's shares are as the DFT code divides it among the atoms, and another division would give other shares.", "zero_of_the_shifts": "The blank only adds HfO₂ to HfO₂, which should shift nothing, yet its vacuum step lies 0.21 ± 0.05 V from that of the stack with no layer, for an unknown cause. So the zero of these shifts is unsure by about that much, and those from the blank were mostly more negative than the measured ones.", "threshold_shift_of_all_cells_V": {"mean": -0.871, "standard_error": 0.087, "cells": 127, "mean_from_the_stack_with_no_layer": -0.658}, "r2SCAN": {"vacuum_step_hafnia_less_silica_eV": -1.069, "slab_gap_eV": 4.217, "highest_filled_state_shares": {"Si": 0.04, "O": 0.95, "Hf": 0.0, "Ba": 0.01}, "lowest_empty_state_shares": {"Si": 0.01, "O": 0.45, "Hf": 0.46, "Ba": 0.08}, "threshold_shift_V": -0.374, "largest_force_left_eV_per_angstrom": 0.117, "dopants": {"Ba": {"effective_coordination_number": 5.52, "oxygen_bond_angstrom": 2.739, "share_of_its_oxygens_on_Si": 0.71, "share_of_its_oxygens_on_Hf": 0.38}}, "Si_O_Si_bridges": 43, "oxygens_on_one_Si": 10, "O_O_bonds": 0}, "structure_from_the_learned_potentials": {"cell_angstrom": [10.5, 10.5, 28.0], "elements": "Si O O O O O O Si O Si O O Si O Si Si O O O O O O O Si O Si Si Si O Si O O Si O Si O O O Si Si O O O O O O Si Si O O O O O O Si Si O O O O O Si Si O O O O Si O Si O Si Hf O O Hf O O Hf Hf Hf O O Hf O O Hf O O O O O O Hf Hf O O Hf O O O O O O O O Hf O O Hf O O Hf Hf O O Hf O O O O O O Hf O Hf O O O Hf O O O Hf Hf Hf Hf O O O O O Hf Hf O Ba O Ba O Ba Ba O", "tags": "11101010101011101001100101010110001111101001011000011100110100110100000121111222111222112121221211121112111222122122121122212111121221212121222211111111", "positions_angstrom": [[0.424, 4.524, 13.582], [4.404, 9.131, 10.218], [0.399, 3.123, 14.487], [4.388, 4.452, 6.12], [3.615, 8.639, 12.853], [7.135, 4.186, 6.053], [2.726, 3.25, 11.59], [8.097, 5.47, 6.428], [7.511, 1.539, 12.305], [2.338, 1.19, 5.864], [6.408, 0.846, 9.871], [5.652, 2.505, 7.497], [4.964, 7.682, 9.711], [7.617, 5.191, 10.523], [0.754, 2.113, 15.699], [0.326, 8.301, 8.489], [10.209, 9.511, 12.117], [5.387, 7.601, 8.097], [7.51, 8.94, 7.031], [8.737, 7.324, 11.659], [7.627, 4.413, 15.186], [2.685, 3.723, 7.832], [7.8, 0.941, 7.621], [1.42, 3.902, 10.855], [9.202, 10.196, 5.475], [6.251, 1.099, 11.473], [0.176, 9.542, 5.807], [2.069, 6.875, 10.237], [9.549, 5.746, 5.727], [3.581, 1.964, 11.115], [0.946, 7.31, 11.406], [5.148, 8.707, 5.835], [6.307, 1.23, 8.269], [0.181, 9.492, 7.421], [4.104, 9.662, 11.743], [9.546, 5.386, 13.765], [9.728, 8.516, 9.635], [3.693, 6.721, 10.149], [7.467, 4.502, 9.053], [5.132, 10.328, 6.092], [9.874, 1.742, 16.561], [1.743, 5.409, 5.892], [5.978, 4.854, 8.334], [1.645, 5.295, 10.087], [0.517, 6.892, 7.699], [3.513, 1.88, 9.497], [8.08, 5.752, 14.343], [0.481, 6.482, 6.125], [0.49, 7.967, 5.339], [2.345, 2.781, 5.406], [3.814, 0.568, 5.546], [6.198, 7.32, 10.745], [1.778, 8.154, 9.243], [0.275, 3.923, 11.99], [2.765, 4.144, 6.262], [6.256, 7.944, 6.767], [7.762, 2.965, 9.228], [7.041, 6.005, 13.027], [8.501, 5.274, 8.003], [5.079, 2.256, 11.663], [6.557, 0.323, 5.429], [7.849, 10.387, 6.36], [7.386, 6.457, 11.467], [3.135, 0.504, 11.659], [1.267, 0.123, 5.234], [1.068, 2.756, 9.658], [5.297, 0.058, 7.717], [2.272, 2.344, 8.577], [1.971, 1.234, 7.448], [5.749, 4.013, 6.943], [7.004, 6.656, 6.148], [10.025, 8.221, 11.244], [9.923, 2.254, 22.33], [1.498, 2.924, 16.93], [7.052, 3.983, 19.009], [0.562, 9.286, 18.546], [9.754, 0.546, 18.919], [3.525, 4.002, 22.757], [2.083, 7.501, 21.235], [4.674, 5.751, 22.323], [0.347, 5.697, 18.586], [4.609, 0.454, 18.412], [1.832, 7.567, 19.15], [9.921, 5.753, 22.339], [5.923, 5.752, 20.738], [5.965, 0.5, 22.704], [0.501, 2.199, 18.668], [1.815, 3.976, 19.139], [8.773, 7.504, 22.766], [5.602, 10.257, 12.186], [8.777, 0.51, 22.765], [1.76, 0.884, 15.461], [8.774, 4.002, 22.76], [4.672, 9.248, 22.329], [8.407, 0.432, 17.473], [0.673, 9.246, 20.754], [8.061, 7.162, 15.176], [5.673, 5.757, 18.687], [4.548, 3.979, 18.955], [0.716, 4.004, 22.703], [4.564, 7.503, 19.02], [9.52, 5.74, 17.006], [9.87, 7.502, 18.761], [3.201, 9.25, 20.941], [7.112, 9.32, 17.036], [9.747, 3.832, 18.596], [3.117, 7.446, 17.604], [8.452, 2.254, 20.941], [0.717, 0.503, 22.703], [7.338, 7.503, 21.232], [7.029, 5.842, 17.264], [3.525, 7.501, 22.756], [9.924, 9.252, 22.341], [3.113, 4.12, 17.536], [8.451, 9.255, 20.954], [3.197, 5.751, 20.94], [8.173, 4.173, 17.238], [0.68, 2.252, 20.748], [4.296, 5.753, 17.092], [7.062, 0.495, 19.073], [0.671, 5.756, 20.752], [3.204, 2.25, 20.947], [5.966, 4.008, 22.704], [5.669, 2.228, 18.548], [3.526, 0.499, 22.76], [5.73, 9.215, 18.571], [4.695, 0.398, 15.169], [7.177, 2.203, 17.062], [9.615, 9.294, 17.018], [7.339, 0.504, 21.237], [1.814, 5.819, 17.22], [8.45, 5.754, 20.951], [5.965, 7.498, 22.7], [8.4, 7.516, 17.294], [7.336, 4.004, 21.232], [3.463, 0.321, 16.607], [4.672, 2.251, 22.336], [7.131, 7.587, 19.042], [5.926, 2.258, 20.753], [4.208, 2.476, 16.915], [0.715, 7.503, 22.713], [5.926, 9.247, 20.747], [2.087, 4.001, 21.231], [2.088, 0.5, 21.233], [4.456, 8.858, 16.869], [9.314, 1.357, 10.53], [1.635, 5.494, 13.842], [5.81, 8.671, 14.515], [1.948, 9.062, 17.01], [5.869, 2.546, 14.437], [1.278, 8.089, 13.996], [1.782, 0.553, 18.966]]}, "structure_after_r2SCAN": {"cell_angstrom": [10.5, 10.5, 28.0], "elements": "Si O O O O O O Si O Si O O Si O Si Si O O O O O O O Si O Si Si Si O Si O O Si O Si O O O Si Si O O O O O O Si Si O O O O O O Si Si O O O O O Si Si O O O O Si O Si O Si Hf O O Hf O O Hf Hf Hf O O Hf O O Hf O O O O O O Hf Hf O O Hf O O O O O O O O Hf O O Hf O O Hf Hf O O Hf O O O O O O Hf O Hf O O O Hf O O O Hf Hf Hf Hf O O O O O Hf Hf O Ba O Ba O Ba Ba O", "tags": "11101010101011101001100101010110001111101001011000011100110100110100000121111222111222112121221211121112111222122122121122212111121221212121222211111111", "positions_angstrom": [[0.352, 4.695, 13.308], [4.257, 9.206, 10.099], [0.194, 3.294, 14.163], [4.388, 4.452, 6.12], [3.495, 8.673, 12.727], [7.135, 4.186, 6.053], [2.612, 3.295, 11.535], [8.097, 5.47, 6.428], [7.42, 1.533, 12.316], [2.338, 1.19, 5.864], [6.4, 0.893, 9.864], [5.652, 2.505, 7.497], [4.881, 7.758, 9.668], [7.556, 5.329, 10.475], [0.674, 2.364, 15.377], [0.326, 8.301, 8.489], [10.21, 9.579, 12.04], [5.387, 7.601, 8.097], [7.51, 8.94, 7.031], [8.626, 7.496, 11.607], [7.706, 4.651, 14.945], [2.685, 3.723, 7.832], [7.8, 0.941, 7.621], [1.355, 3.962, 10.722], [9.202, 10.196, 5.475], [6.17, 1.133, 11.452], [0.176, 9.542, 5.807], [2.033, 6.907, 10.22], [9.549, 5.746, 5.727], [3.503, 2.018, 11.112], [0.856, 7.308, 11.348], [5.148, 8.707, 5.835], [6.307, 1.23, 8.269], [0.181, 9.492, 7.421], [3.969, 9.713, 11.633], [9.569, 5.695, 13.509], [9.694, 8.532, 9.587], [3.657, 6.763, 10.148], [7.46, 4.541, 9.061], [5.132, 10.328, 6.092], [9.83, 1.992, 16.275], [1.743, 5.409, 5.892], [5.978, 4.854, 8.334], [1.633, 5.341, 9.963], [0.517, 6.892, 7.699], [3.505, 1.9, 9.497], [8.102, 6.003, 14.124], [0.481, 6.482, 6.125], [0.49, 7.967, 5.339], [2.345, 2.781, 5.406], [3.814, 0.568, 5.546], [6.116, 7.485, 10.708], [1.767, 8.203, 9.244], [0.132, 4.065, 11.754], [2.765, 4.144, 6.262], [6.256, 7.944, 6.767], [7.786, 3.021, 9.297], [6.946, 6.151, 12.918], [8.501, 5.274, 8.003], [5.009, 2.305, 11.636], [6.557, 0.323, 5.429], [7.849, 10.387, 6.36], [7.301, 6.611, 11.377], [3.016, 0.565, 11.624], [1.267, 0.123, 5.234], [1.028, 2.769, 9.584], [5.297, 0.058, 7.717], [2.272, 2.344, 8.577], [1.971, 1.234, 7.448], [5.749, 4.013, 6.943], [7.004, 6.656, 6.148], [9.978, 8.277, 11.193], [9.833, 2.58, 21.959], [1.411, 3.244, 16.555], [6.956, 4.302, 18.678], [0.479, 9.601, 18.179], [9.658, 0.849, 18.586], [3.435, 4.328, 22.385], [1.992, 7.827, 20.864], [4.583, 6.077, 21.952], [0.301, 6.016, 18.235], [4.524, 0.772, 18.047], [1.748, 7.873, 18.78], [9.831, 6.079, 21.967], [5.833, 6.078, 20.367], [5.875, 0.827, 22.333], [0.425, 2.494, 18.306], [1.751, 4.303, 18.756], [8.683, 7.83, 22.394], [5.481, 10.275, 12.053], [8.686, 0.836, 22.394], [1.706, 1.175, 15.109], [8.684, 4.328, 22.389], [4.582, 9.574, 21.957], [8.32, 0.733, 17.132], [0.582, 9.572, 20.382], [8.087, 7.44, 14.892], [5.582, 6.076, 18.322], [4.459, 4.299, 18.57], [0.626, 4.33, 22.332], [4.476, 7.819, 18.667], [9.455, 6.048, 16.706], [9.798, 7.822, 18.428], [3.11, 9.576, 20.57], [7.031, 9.623, 16.683], [9.689, 4.139, 18.285], [3.042, 7.762, 17.254], [8.362, 2.58, 20.57], [0.626, 0.829, 22.332], [7.248, 7.829, 20.86], [6.957, 6.146, 16.921], [3.434, 7.827, 22.384], [9.833, 9.578, 21.969], [3.037, 4.436, 17.145], [8.361, 9.581, 20.583], [3.107, 6.078, 20.568], [8.125, 4.472, 16.972], [0.589, 2.578, 20.376], [4.224, 6.078, 16.714], [6.965, 0.806, 18.714], [0.581, 6.082, 20.38], [3.113, 2.576, 20.575], [5.876, 4.334, 22.332], [5.575, 2.542, 18.194], [3.435, 0.825, 22.388], [5.641, 9.535, 18.216], [4.657, 0.7, 14.818], [7.109, 2.52, 16.738], [9.535, 9.599, 16.677], [7.249, 0.83, 20.866], [1.732, 6.149, 16.829], [8.36, 6.08, 20.579], [5.874, 7.824, 22.328], [8.336, 7.828, 16.987], [7.246, 4.33, 20.86], [3.412, 0.623, 16.229], [4.581, 2.577, 21.964], [7.038, 7.908, 18.685], [5.835, 2.584, 20.382], [4.136, 2.788, 16.54], [0.625, 7.83, 22.342], [5.836, 9.573, 20.375], [1.997, 4.327, 20.859], [1.998, 0.826, 20.861], [4.37, 9.176, 16.525], [9.288, 1.369, 10.556], [1.662, 5.521, 13.57], [5.784, 8.87, 14.294], [1.85, 9.345, 16.636], [5.834, 2.901, 14.232], [1.192, 8.128, 13.924], [1.706, 0.872, 18.582]]}, "run_times": ["melt and quench of 2 cells with the learned potential PET-MAD, 64 runs (152 atoms): 2,449 to 5,325 s each on 4 vCPUs (AMD EPYC, Intel Xeon).", "r²SCAN relaxation, 127 runs (152 atoms): 85 to 1,193 s each on 16 vCPUs (AMD EPYC, Intel Xeon).", "HSE06 single point, 4 runs (152 atoms): 328 to 542 s each on 16 vCPUs (AMD EPYC)."]}